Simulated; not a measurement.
{"series": "Pt adatoms at steps of Os", "what_changes": "the step", "about": "These values are gathered from the members' own records, and the series may have further members that aren't given here. A pair of members is compared in the methods that have both. The methods disagree on it if two put it in opposite orders, each by more than any stated margin, and it's otherwise too close to tell if one is within that margin. Signs are counted likewise. A percentage is null where the mean size is within the margin. Agreement between methods doesn't show that they're right.", "quantities": [{"quantity": "barrier for hopping along the step's foot, in eV", "methods_and_checks": ["Plane-wave PAW in the DFT code. Sites and paths were searched on a learned potential that was corrected to each member's first method, and were converged in every semilocal one, while any hybrid's values are single points. The steps lie only four to six rows apart, and wider terraces weren't tried. That, the slab's thinness and its k-mesh can each move a small value by a large part of itself. A barrier for hopping is the highest saddle on the lowest route that was found from the adatom's lowest site to a copy of it, less that site's energy. Against 5 measured barriers along steps, r²SCAN+rVV10's median error is 35% (0.27 eV), and against 10 measured Ehrlich–Schwoebel barriers it is 0.15 eV (120% of their mean size), with 0.68 eV the worst. PBEsol's are 39% and 136%, and RPBE's 30% and 98%. Always guessing the median measured value would err by 18% and 0.05 eV (44%), so both miss our marks. It was noticed afterwards that one measured descent probably counts from a trap at the step's brink. Counted so, r²SCAN+rVV10's median error falls to 0.10 eV (85%), which still misses. Real steps have kinks, at which descent can be easier."], "members": [{"member": "a B step (with a triangular microfacet) of Os(0001)", "r²SCAN+rVV10": 0.747, "PBEsol": 0.788, "RPBE": 0.653}, {"member": "an A step (with a square microfacet) of Os(0001)", "r²SCAN+rVV10": 0.982, "PBEsol": 1.015, "RPBE": 0.865}], "agreement": {"margin": 0.02, "all methods": {"on_each_member's_sign": {"agree": 2, "disagree": 0}, "on_each_pair's_order": {"agree": 1, "disagree": 0}}, "PBEsol against r²SCAN+rVV10": {"on_each_member's_sign": {"agree": 2, "disagree": 0}, "on_each_pair's_order": {"agree": 1, "disagree": 0}, "mean_difference": 0.037, "mean_absolute_difference_as_percent_of_the_mean_size": 4.3, "mean_absolute_difference_in_changes_between_members_as_percent_of_their_mean_size": 3.4}, "RPBE against r²SCAN+rVV10": {"on_each_member's_sign": {"agree": 2, "disagree": 0}, "on_each_pair's_order": {"agree": 1, "disagree": 0}, "mean_difference": -0.105, "mean_absolute_difference_as_percent_of_the_mean_size": 12.2, "mean_absolute_difference_in_changes_between_members_as_percent_of_their_mean_size": 9.8}}}, {"quantity": "Ehrlich–Schwoebel barrier, by a hop, in eV", "methods_and_checks": ["Plane-wave PAW in the DFT code. Sites and paths were searched on a learned potential that was corrected to each member's first method, and were converged in every semilocal one, while any hybrid's values are single points. The steps lie only four to six rows apart, and wider terraces weren't tried. That, the slab's thinness and its k-mesh can each move a small value by a large part of itself. An Ehrlich–Schwoebel barrier is the descent's saddle less that of the terrace's hop. Against 5 measured barriers along steps, r²SCAN+rVV10's median error is 35% (0.27 eV), and against 10 measured Ehrlich–Schwoebel barriers it is 0.15 eV (120% of their mean size), with 0.68 eV the worst. PBEsol's are 39% and 136%, and RPBE's 30% and 98%. Always guessing the median measured value would err by 18% and 0.05 eV (44%), so both miss our marks. It was noticed afterwards that one measured descent probably counts from a trap at the step's brink. Counted so, r²SCAN+rVV10's median error falls to 0.10 eV (85%), which still misses. Real steps have kinks, at which descent can be easier."], "members": [{"member": "a B step (with a triangular microfacet) of Os(0001)", "r²SCAN+rVV10": -0.202, "PBEsol": -0.178, "RPBE": -0.205}, {"member": "an A step (with a square microfacet) of Os(0001)", "r²SCAN+rVV10": -0.314, "PBEsol": -0.279, "RPBE": -0.389}], "agreement": {"margin": 0.02, "all methods": {"on_each_member's_sign": {"agree": 2, "disagree": 0}, "on_each_pair's_order": {"agree": 1, "disagree": 0}}, "PBEsol against r²SCAN+rVV10": {"on_each_member's_sign": {"agree": 2, "disagree": 0}, "on_each_pair's_order": {"agree": 1, "disagree": 0}, "mean_difference": 0.0295, "mean_absolute_difference_as_percent_of_the_mean_size": 11.4, "mean_absolute_difference_in_changes_between_members_as_percent_of_their_mean_size": 9.8}, "RPBE against r²SCAN+rVV10": {"on_each_member's_sign": {"agree": 2, "disagree": 0}, "on_each_pair's_order": {"agree": 1, "disagree": 0}, "mean_difference": -0.039, "mean_absolute_difference_as_percent_of_the_mean_size": 15.1, "mean_absolute_difference_in_changes_between_members_as_percent_of_their_mean_size": 64.3}}}, {"quantity": "energy at the step's foot, from the terrace, in eV", "methods_and_checks": ["Plane-wave PAW in the DFT code. Sites and paths were searched on a learned potential that was corrected to each member's first method, and were converged in every semilocal one, while any hybrid's values are single points. The steps lie only four to six rows apart, and wider terraces weren't tried. That, the slab's thinness and its k-mesh can each move a small value by a large part of itself. It is negative where the step's foot binds the adatom more strongly than the terrace does. It wasn't checked against measurements."], "members": [{"member": "a B step (with a triangular microfacet) of Os(0001)", "r²SCAN+rVV10": -0.763, "PBEsol": -0.831, "RPBE": -0.57}, {"member": "an A step (with a square microfacet) of Os(0001)", "r²SCAN+rVV10": -1.405, "PBEsol": -1.423, "RPBE": -1.153}], "agreement": {"margin": 0.02, "all methods": {"on_each_member's_sign": {"agree": 2, "disagree": 0}, "on_each_pair's_order": {"agree": 1, "disagree": 0}}, "PBEsol against r²SCAN+rVV10": {"on_each_member's_sign": {"agree": 2, "disagree": 0}, "on_each_pair's_order": {"agree": 1, "disagree": 0}, "mean_difference": -0.043, "mean_absolute_difference_as_percent_of_the_mean_size": 4.0, "mean_absolute_difference_in_changes_between_members_as_percent_of_their_mean_size": 7.8}, "RPBE against r²SCAN+rVV10": {"on_each_member's_sign": {"agree": 2, "disagree": 0}, "on_each_pair's_order": {"agree": 1, "disagree": 0}, "mean_difference": 0.223, "mean_absolute_difference_as_percent_of_the_mean_size": 20.5, "mean_absolute_difference_in_changes_between_members_as_percent_of_their_mean_size": 9.2}}}, {"quantity": "adsorption energy at the step's foot, in eV", "methods_and_checks": ["Plane-wave PAW in the DFT code. Sites and paths were searched on a learned potential that was corrected to each member's first method, and were converged in every semilocal one, while any hybrid's values are single points. The steps lie only four to six rows apart, and wider terraces weren't tried. That, the slab's thinness and its k-mesh can each move a small value by a large part of itself. An adsorption energy is from the clean slab and the free atom, and is negative where the atom binds. Against 26 measured adsorption energies of metal atoms, nearly all on metals, r²SCAN+rVV10's median error is 26% (0.53 eV; always guessing the measured median gives 15%), and it binds too strongly in 21. That misses our mark of 10%."], "members": [{"member": "a B step (with a triangular microfacet) of Os(0001)", "r²SCAN+rVV10": -6.498, "PBEsol": -6.806, "RPBE": -5.359}, {"member": "an A step (with a square microfacet) of Os(0001)", "r²SCAN+rVV10": -7.081, "PBEsol": -7.342, "RPBE": -5.872}], "agreement": {"margin": 0.02, "all methods": {"on_each_member's_sign": {"agree": 2, "disagree": 0}, "on_each_pair's_order": {"agree": 1, "disagree": 0}}, "PBEsol against r²SCAN+rVV10": {"on_each_member's_sign": {"agree": 2, "disagree": 0}, "on_each_pair's_order": {"agree": 1, "disagree": 0}, "mean_difference": -0.284, "mean_absolute_difference_as_percent_of_the_mean_size": 4.2, "mean_absolute_difference_in_changes_between_members_as_percent_of_their_mean_size": 8.1}, "RPBE against r²SCAN+rVV10": {"on_each_member's_sign": {"agree": 2, "disagree": 0}, "on_each_pair's_order": {"agree": 1, "disagree": 0}, "mean_difference": 1.17, "mean_absolute_difference_as_percent_of_the_mean_size": 17.3, "mean_absolute_difference_in_changes_between_members_as_percent_of_their_mean_size": 12.0}}}]}